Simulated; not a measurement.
{"formula": "TaAs2", "space_group": "C2/m", "property": "relaxed structure and formation energy", "method": {"name": "r²SCAN", "program": "dft", "known_error": "On compounds other than oxides and halides in our tests, it missed measured formation enthalpies by 0.06 eV per atom and volumes by 1.6% on average. Its competing phases and elements may have used any of our builds. Put on one zero, their energies agreed within 0.13 meV per atom in nine of ten, but about one magnetic run in fifty ended in another state."}, "notes": ["A learned potential took the relaxation's first steps, and DFT finished it. No distortion of lower symmetry was looked for, except any that an order of spins or orbitals brings, so the crystal may be unstable against one.", "The values with spin–orbit coupling rest on a further run, with no atom moved. All the others leave it out.", "The hull is built from a list of measured and predicted phases of these elements, in the same method. Most of those were relaxed by a learned potential and then loosely by DFT, which in a few left the potential's cell as it was.", "In our tests the cohesive energies of 22 transition metals missed by 0.4 eV per atom on average, and a compound carries its elements' errors in proportion.", "The states at the Fermi level are averaged over about 0.1 eV.", "A label such as As1 counts that element's sites, in the structure's order.", "The formation energy is relative to bcc Ta and black As (not its usual form).", "Our list of phases has no other structure of this formula, so none was compared."], "values": {"formation_energy_eV_per_atom": -0.537, "energy_above_hull_meV_per_atom": 0, "cohesive_energy_eV_per_atom": 5.1, "band_gap_eV": 0.0, "states_at_fermi_level_per_eV_per_atom": 0.07, "unenhanced_sommerfeld_coefficient_mJ_per_K2_per_mol_of_atoms": 0.16, "density_g_per_cm3": 10.14, "volume_Å3_per_atom": 18.05, "magnetic_order": "none", "formation_energy_with_spin_orbit_eV_per_atom": -0.535, "band_gap_with_spin_orbit_eV": 0.0, "states_at_fermi_level_with_spin_orbit_per_eV_per_atom": 0.07, "dimensions_of_bonding": 3, "is_polar": false, "nearest_neighbours_Å": {"As–As": 2.43, "Ta–As": 2.66}, "neighbours": {"Ta": "8 As at 2.66 to 2.74 Å and 3 Ta (1 at 3.02 and 2 at 3.42 Å)", "As1": "3 As (1 at 2.43 and 2 at 2.87 Å) and 3 Ta (2 at 2.66 and 1 at 2.67 Å)", "As2": "5 Ta (2 at 2.71, 2 at 2.73 and 1 at 2.74 Å) and 3 As (1 at 2.96 and 2 at 3.06 Å)"}, "lowest_mixture_of_other_formulas": [{"formula": "TaAs", "space_group": "I4_1md", "share_of_atoms": 0.667, "formation_energy_eV_per_atom": -0.636, "structure_is_from": "the Materials Project"}, {"formula": "As", "share_of_atoms": 0.333}], "energy_above_that_mixture_meV_per_atom": -113}, "measured": ["The measured highest Raman-active phonon that isn't an LO mode is 286 cm⁻¹, by Raman scattering, on a single crystal (Jin et al., arXiv:1703.02708, 2017).", "Measured: density 10.34 g/cm³ (NbAs2 type, X-ray density, X-ray diffraction)."], "structure": {"cell": {"a": 9.365, "b": 3.417, "c": 7.799, "beta": 119.76}, "sites": [["Ta", "4i", 0.1574, 0, 0.1962], ["As", "4i", 0.1399, 0, 0.5279], ["As", "4i", 0.4055, 0, 0.1058]], "relaxed_in": "r²SCAN", "before_relaxation": {"source": "a calculated one from the Materials Project", "space_group": "C2/m", "cell": {"a": 9.367, "b": 3.42, "c": 7.801, "beta": 119.78}, "sites": [["Ta", "4i", 0.1575, 0, 0.1962], ["As", "4i", 0.1398, 0, 0.5278], ["As", "4i", 0.4057, 0, 0.1059]]}}, "notes_on_the_results": {"notes": ["Through its 8 As, Ta shares faces with 3 Ta, edges with 6 Ta, and corners with 4 Ta.", "The relaxed crystal is itself among the listed phases, one from the Materials Project, and the Materials Project or the COD lists a sample in its space group.", "No lower state came from starting with parallel spins.", "It has no gap, as the valence and conduction bands overlap, by at least 0.30 eV.", "With spin–orbit coupling it has no gap, as the valence and conduction bands overlap by at least 0.19 eV. Without it there is none, as they overlap by at least 0.30 eV. The two overlaps come from different k-points, so a change in them needn't all be the coupling's."]}, "run_times": {"relaxation_and_ground_state": ["r²SCAN single point, 5 runs (6 atoms): from 6 s (300 k-points, light settings) to 17 s (810 k-points) on 4 vCPUs (AMD EPYC), summing to 56 s.", "r²SCAN relaxation (6 atoms, 180 k-points, 7 steps): 14 s on 4 vCPUs (AMD EPYC).", "r²SCAN relaxation (6 atoms, 384 k-points, 4 steps): 8 s on 16 vCPUs (AMD EPYC).", "r²SCAN single point with band energies, 2 runs (6 atoms, 432 k-points): 8 s (bands at 516 k-points) and 20 s (bands at 1,894 k-points) on 16 vCPUs (AMD EPYC).", "r²SCAN single point with band energies, 2 runs (6 atoms, 432 k-points): 11 s (bands at 60 k-points) and 13 s (bands at 75 k-points) on 4 vCPUs (AMD EPYC).", "r²SCAN single point with density of states (6 atoms, 225 k-points, 1,800-point k-mesh for the density of states): 19 s on 16 vCPUs (AMD EPYC).", "r²SCAN+SOC single point with density of states (6 atoms, 225 k-points, 1,800-point k-mesh for the density of states): 82 s on 16 vCPUs (AMD EPYC).", "r²SCAN+SOC single point with band energies (6 atoms, 225 k-points, bands at 12 k-points): 11 s on 16 vCPUs (AMD EPYC).", "Together these used 46 vCPU-minutes."]}}